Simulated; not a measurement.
{"formula": "Rb2Re3S6", "space_group": "C2/c", "property": "orbital make-up of the electronic states", "method": {"name": "r²SCAN, with Löwdin's projections of the states", "program": "our DFT code", "known_error": "In our tests on 61 crystals, our DFT code and VASP agreed within 0.05 eV on a centre and 1 point on a share nine times in ten, but another choice of orbitals often changes a share by 10 to 60% of itself, and typically moves a centre by 0.1 eV, or by 0.3 for an early metal's d and 0.7 for a metal's p."}, "notes": ["Our DFT code projects the states on free atoms' orbitals, made orthogonal by Löwdin's method, and our own script averages over energy, so counts and shares are approximate.", "A shell's centre is the mean energy of the middle 80% of its filled states, over all its element's atoms, and its marks are the means around their 10% and 90% points. Its count includes its share of the bonds, so a formally empty shell has one too.", "Energies are from the valence-band top, and states are counted down to −12 eV, or −17 for Rb 4p and S 3p. A shell may have gaps between its marks, so its centre is a mean and needn't be a level. Weight in a distant band can pull a mark far out, and the centre too.", "The shares of the highest filled and the lowest empty state are means over any states that are degenerate with them. Those within 0.3 eV can differ, since a flatter band nearby can outweigh that state.", "The rest of the states lies in shells that aren't named, such as most elements' outer s, or in no orbital, as between the atoms. Most metals' empty p shells aren't projected on, so their neighbours' counts and shares take in part of that weight.", "These states are calculated without spin–orbit coupling, which would split Rb 4p and Re 5d.", "The remaining notes are on the crystal's structure and ground state.", "The gap in r²SCAN is typically 20 to 30% too narrow, by our tests."], "values": {"filled_shells": {"Rb 4p": {"electrons_per_atom": 6.0, "centre_eV": -11.18, "lower_mark_eV": -11.7, "upper_mark_eV": -10.9}, "Re 5d": {"electrons_per_atom": 5.5, "centre_eV": -3.43, "lower_mark_eV": -6.2, "upper_mark_eV": -0.9}, "S 3p": {"electrons_per_atom": 4.6, "centre_eV": -3.28, "lower_mark_eV": -6.0, "upper_mark_eV": -0.7}}, "shares_within_0.3_eV_of_the_valence_band_top_percent": {"S 3p": 77, "Re 5d": 20, "the rest": 4}, "shares_within_0.3_eV_of_the_conduction_band_bottom_percent": {"Re 5d": 57, "S 3p": 32, "the rest": 11}, "shares_of_the_highest_filled_state_percent": {"S 3p": 77, "Re 5d": 21, "the rest": 2}, "shares_of_the_lowest_empty_state_percent": {"Re 5d": 53, "S 3p": 34, "the rest": 13}}, "structure": {"cell": {"a": 17.035, "b": 9.877, "c": 12.045, "beta": 91.45}, "sites": [["Rb", "4e", 0, 0.1264, 0.25], ["Rb", "4e", 0, 0.7183, 0.25], ["Rb", "8f", 0.1132, 0.2441, 0.0181], ["Re", "8f", 0.1578, 0.3453, 0.4786], ["Re", "8f", 0.2099, 0.1108, 0.4122], ["Re", "8f", 0.2096, 0.1693, 0.6253], ["S", "8f", 0.0318, 0.4664, 0.4296], ["S", "8f", 0.0892, 0.1339, 0.5159], ["S", "8f", 0.1516, 0.0711, 0.7943], ["S", "8f", 0.1663, 0.2868, 0.2854], ["S", "8f", 0.1657, 0.3946, 0.6734], ["S", "8f", 0.2394, 0.4608, 0.9436]], "relaxed_in": "r²SCAN", "starting_structure": "a calculated one from the Materials Project"}, "ground_state": {"method": "r²SCAN", "program": "our DFT code", "energy_above_hull_meV_per_atom": 0, "magnetic_order": "none"}, "notes_on_the_results": {"notes": ["The highest energy at which Rb 4p holds most of the states is −10.81 eV, and the next band begins 3.75 eV above that."]}, "run_times": {"this_property": ["Our DFT code, r²SCAN single point with density of states (44 atoms, 3×3×3 k-mesh, 245-point k-mesh for the density of states): 3.2 min on 16 vCPUs (AMD EPYC)."]}}